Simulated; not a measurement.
{"title": "Next cycle's ligand exchange, on α-cristobalite SiO₂(101) with 4.9 single silanols per nm²: first TaCl₅ binds at O–H and loses Cl as HCl; then H₂O replaces the grafted group's Cl with OH, releasing HCl (four times); and in this step SiH₃(NiPr₂) binds at the grafted group's O–H and loses NiPr₂ as HNiPr₂", "sort": "next cycle's ligand exchange", "process": "Steps of this sort occur in a precursor's half-cycle of atomic layer deposition. These molecules and this surface are one of many combinations that were calculated for comparison, and need not be a working process.", "equation": "Ta–O–H* + SiH₃(NiPr₂) → Ta–O–SiH₃* + HNiPr₂", "notation": "A star marks what is bound to the surface. The atoms before a grafted atom count the surface's hydrogens that its ligands have taken, and it may be bonded to more. NiPr₂ is diisopropylamido.", "surface": "α-cristobalite SiO₂(101) with 4.9 single silanols per nm², carrying the product of O–H* + TaCl₅ → O–TaCl₄* + HCl, and then of O–TaCl₄* + H₂O → O–TaCl₃(OH)* + HCl, and then of O–TaCl₃(OH)* + H₂O → O–TaCl₂(OH)₂* + HCl, and then of O–TaCl₂(OH)₂* + H₂O → O–TaCl(OH)₃* + HCl, and then of O–TaCl(OH)₃* + H₂O → O–Ta(OH)₄* + HCl. Its Ta atom is bonded to one O and one OH of the face's own", "molecules": ["TaCl₅, tantalum pentachloride", "H₂O, water", "SiH₃(NiPr₂), (diisopropylamino)silane (DIPAS)", "HNiPr₂, diisopropylamine"], "series": [{"series": "on α-cristobalite SiO₂(101) with 4.9 single silanols per nm², at a grafted M–OH: SiH₃(NiPr₂) binds at O–H and loses NiPr₂ as HNiPr₂", "what_changes": "the hydroxide or amide that is grafted beneath", "here": "Ta(OH)₄"}], "method": {"slab": "The slab was cut from the bulk crystal, with two sheets of tetrahedra. Its lowest layers are held at the bulk's places, and their cut bonds are capped with H. Its top was annealed with the learned potential PET-MAD-S 1.6, and r²SCAN+rVV10 then chose among several forms. The cell has r²SCAN+rVV10's own lattice constants. For this record DFT relaxed all but the 40 held atoms of the slab's 120 (TaSi₃₂H₁₉O₆₈), in a periodic cell of 12.86 by 12.86 Å at 99° (1.63 nm²) that is 27.5 Å high. Any DFT that went into making the slab beforehand, as for its lattice constants, was done in our DFT code, another plane-wave PAW code.", "dft": "Plane-wave PAW DFT in VASP 6.6.1, with a cutoff of 500 eV, the Γ point alone, Gaussian smearing of 0.01 eV and a dipole correction. Each gas is one molecule in a box, at the same cutoff. The PAW datasets are VASP's C_GW_new, H_GW, N_GW_new, O_GW_new, Si and Ta_sv_GW, whose projectors are applied in real space on slabs. Structures were converged on r²SCAN+rVV10's own forces, to 0.03 eV/Å unless a doubt says otherwise, by our optimiser, in which a learned potential only chooses the next point. Each energy is then a single point from a fresh start, with its total moment held at a whole number. Where a closed shell on a slab had orbitals that polarise easily, or a narrow gap, a start with opposed moments was tried too, and a triplet if that won, if the gap was narrow or, in r²SCAN+rVV10, if one atom had filled and empty levels close together. A molecule with a small gap was tried at other total moments. Other methods began from r²SCAN+rVV10's moments, and on a slab kept an open shell's total. The lowest state is given, and that search can miss a lower one. The values in HSE06-D3(BJ), rev-vdW-DF2 and RPBE are such single points on r²SCAN+rVV10's structures, and not those methods' own minima or saddles. RPBE has no dispersion term, so can put a state that dispersion binds, as it does a large adsorbed molecule, far too high. Short launches in RPBE start each run, seed its spins, and print the charges of r²SCAN+rVV10's orbitals, which they then hold still. Their energies and forces, of which VASP can warn, aren't used.", "search": "Paths were searched with the potential PET-MAD (PET-MAD-S 1.6, learned from r²SCAN without spin), with D3(BJ) added. From 6 choices of reacting atoms it relaxed 278 poses with the bonds half made, tried to climb from 33 of them to saddles, and drove the bonds from 20 other starts, and found 35 paths, repeats included. The choices were of these sorts: at an OH bonded to one Ta, with that group's own hydrogen; at an OH bonded to one Ta, whose proton is passed on by an OH bonded to one Si; at an OH bonded to one Ta, whose proton is passed on by an OH bonded to one Ta; at an OH bonded to one Ta, whose proton is passed on by an OH bonded to one Si and one Ta. A second learned potential made 181 further searches for saddles and relaxed 200 poses of the adsorbed gas. 9 of the lowest paths were then tried in DFT. The record gives one that runs downhill from the gas if there is one, and otherwise the lowest, preferring those without side reactions. Each saddle has a negative curvature in DFT, and was followed down on both sides. A lower path, or another reaction altogether, may exist. Any barrier between the gas and the path's start wasn't searched for in DFT.", "clusters": "A value “on a cluster” is the slab's in HSE06-D3(BJ), plus the named method's less HSE06-D3(BJ)'s on C6H26NO6Si2Ta, which is cut from each structure around the reacting atoms, with H on its 4 cut bonds. A gas is its own cluster. Those runs are PySCF's, all-electron and scalar-relativistic (X2C), with density fitting and no counterpoise correction. The functionals are in x2c-TZVPPall with added diffuse functions, and the VV10 and rVV10 terms are evaluated on densities that were converged without them. Whatever the cluster leaves out, such as most of a molecule's binding by dispersion, stays the hybrid's. As a test of the cut, the change from r²SCAN+rVV10 to HSE06-D3(BJ) in the reaction energy differs by 0.06 eV between cluster and slab, or 7% of that value. In six other cases, ωB97M-V's values on a cluster lay a mean 0.07 eV (6%) from its values on the whole slab in our DFT code, mostly binding more, and 0.19 eV (25%) for one adsorption.", "zero_point_terms": "They are harmonic, from the vibrations of 12 atoms at and around the reacting bonds, with all the others held. Each is for r²SCAN+rVV10's own states, and needn't suit a method whose value is between others. None is given for a value whose free molecule isn't wholly among those atoms. DFT's are from central differences of 0.03 Å, which soften the turning of an X–H, so that a free H₂'s or HF's reads up to about 200i cm⁻¹. "}, "known_errors": ["This sort of step missed our check against measurements. Against 4 measured apparent activation energies, of silanes with silica's OH and of water with Al–CH₃, with zero-point terms added, r²SCAN+rVV10 was off by 0.27 eV on average (31% of their mean size), and too low in 2. On the same structures the error was 0.26 eV (30%) in HSE06-D3(BJ), 0.28 eV (33%) in rev-vdW-DF2, 0.48 eV (56%) in RPBE. Of 5 differences over 0.3 eV between those cases, r²SCAN+rVV10 had the right sign in 3, and was off by 0.45 eV (55%) on average. One reference was measured in supercritical CO₂, and one is our slope through two measured rates. No barrier of a metal precursor, or on a nitride, was checked. As a rough test of energies, one molecule's ligand exchanges in r²SCAN+rVV10 released this share of a whole cycle's measured heat, which includes the film's condensation: 72% for Al₂O₃. These checks, and any counts of repeated searches, are from calculations in our DFT code, another code. On our DFT code's structures for 81 cases, VASP's barriers and energies differed from that code's by a mean 0.016 eV in r²SCAN+rVV10 (1.4% of their mean size), by 0.009 eV or less in HSE06-D3(BJ) and RPBE (under 1%), and by 0.031 eV in rev-vdW-DF2 (3%). In the 38 quickest of 64 cases that were repeated whole, r²SCAN+rVV10's values differed by a median 0.013 eV (1%). But three of those searches ended with another path or site, and had values up to fourfold, or 1.5 eV, apart.", "In 97 random steps of this kind, searched with one potential, a second search with twice the tries found a path more than 0.1 eV lower, or one with no barrier, in 16, where barriers averaged 0.9 eV. Three slower ones hadn't ended, and neither search can find a mechanism that wasn't among its routes.", "In our DFT code, a finer k-mesh moved barriers and reaction energies by under 0.01 eV on average (under 1%), and by 0.17 eV at most.", "Energies are electronic ones, extrapolated to no smearing, with no zero-point, thermal or entropy terms and no spin–orbit coupling. They hold for this slab and coverage, and the slab's size wasn't varied for this case."], "doubts": ["Some of these results are doubtful; see the notes after them."], "reacting_bonds": {"site_and_mechanism": "at an OH bonded to one Ta, with that group's own hydrogen", "bonds_to_form": ["H118–N128", "Si121–O117"], "bonds_to_break": ["O117–H118"], "bonds_free_to_break_or_stay": ["Si121–N128"]}, "outcome": "One saddle was found on the path. The path's largest rise is from the path's end to the products apart.", "values": [{"quantity": "barrier, for a later part of the step", "definition": "The energy of the saddle less that of the path's start.", "eV": {"r²SCAN+rVV10": 0.05, "HSE06-D3(BJ)": 0.05, "rev-vdW-DF2": 0.06, "RPBE": 0.14, "ωB97M-V on a cluster": 0.0}, "agreement": "The slab's 3 methods with dispersion span 0.01 eV.", "zero_point_term_to_add_eV": {"r²SCAN+rVV10": 0.04}}, {"quantity": "saddle's energy from the gas, for a later part of the step", "definition": "The energy of the saddle less that of the reactants apart. It's negative where the saddle lies below the gas's level.", "eV": {"r²SCAN+rVV10": -1.02, "HSE06-D3(BJ)": -1.03, "rev-vdW-DF2": -0.98, "RPBE": 0.28, "ωB97M-V on a cluster": -1.03}, "agreement": "The slab's 3 methods with dispersion agree on the sign, and span 0.05 eV, or 5% of r²SCAN+rVV10's value. RPBE, without dispersion, has the opposite sign to r²SCAN+rVV10."}, {"quantity": "reverse barrier, for a part of the step", "definition": "The energy of the saddle less that of the path's end.", "eV": {"r²SCAN+rVV10": 0.42, "HSE06-D3(BJ)": 0.41, "rev-vdW-DF2": 0.34, "RPBE": 0.55, "ωB97M-V on a cluster": 0.45}, "agreement": "The slab's 3 methods with dispersion span 0.08 eV, or 19% of r²SCAN+rVV10's value.", "zero_point_term_to_add_eV": {"r²SCAN+rVV10": 0.04}}, {"quantity": "largest rise", "definition": "Each method's own largest rise from one state to a later one, between the reactants and the products, among the states that it calculated. In r²SCAN+rVV10 it's from the path's end to the products apart.", "eV": {"r²SCAN+rVV10": 0.57, "HSE06-D3(BJ)": 0.56, "rev-vdW-DF2": 0.49, "RPBE": 0.33, "ωB97M-V on a cluster": 0.55}, "agreement": "The slab's 3 methods with dispersion span 0.08 eV, or 14% of r²SCAN+rVV10's value."}, {"quantity": "adsorption energy", "definition": "The energy of the adsorbed complex less that of the reactants apart. It's negative where the gas binds, before it reacts. Only places near the reacting sites were searched.", "eV": {"r²SCAN+rVV10": -1.01, "HSE06-D3(BJ)": -0.98, "rev-vdW-DF2": -0.94, "RPBE": 0.27, "ωB97M-V on a cluster": -0.92}, "agreement": "The slab's 3 methods with dispersion agree on the sign, and span 0.07 eV, or 7% of r²SCAN+rVV10's value. RPBE, without dispersion, has the opposite sign to r²SCAN+rVV10."}, {"quantity": "reaction energy", "definition": "The energy of the products apart less that of the reactants apart. It's negative where the step releases energy. The surface after was relaxed from this path's end, and may not be in its lowest form.", "eV": {"r²SCAN+rVV10": -0.88, "HSE06-D3(BJ)": -0.89, "rev-vdW-DF2": -0.83, "RPBE": -0.81, "ωB97M-V on a cluster": -0.92}, "agreement": "The slab's 3 methods with dispersion agree on the sign, and span 0.06 eV, or 7% of r²SCAN+rVV10's value. RPBE, without dispersion, has the same sign as r²SCAN+rVV10."}, {"quantity": "reaction energy before anything leaves", "definition": "The energy of the path's end less that of the reactants apart.", "eV": {"r²SCAN+rVV10": -1.45, "HSE06-D3(BJ)": -1.45, "rev-vdW-DF2": -1.32, "RPBE": -0.27, "ωB97M-V on a cluster": -1.48}, "agreement": "The slab's 3 methods with dispersion agree on the sign, and span 0.13 eV, or 9% of r²SCAN+rVV10's value. RPBE, without dispersion, has the same sign as r²SCAN+rVV10."}, {"quantity": "desorption energy of what leaves", "definition": "The energy of the products apart less that of the path's end. It includes the surface's relaxation afterwards, and no barrier to it was searched for.", "eV": {"r²SCAN+rVV10": 0.57, "HSE06-D3(BJ)": 0.56, "rev-vdW-DF2": 0.49, "RPBE": -0.54, "ωB97M-V on a cluster": 0.55}, "agreement": "The slab's 3 methods with dispersion agree on the sign, and span 0.08 eV, or 14% of r²SCAN+rVV10's value. RPBE, without dispersion, has the opposite sign to r²SCAN+rVV10."}], "notes": ["Where two minima follow each other on the path, the saddle between them wasn't located. They can differ in conformation or in bonding.", "A separate search over sites and conformers found no product of this equation alone that lies more than 0.05 eV below this path's.", "No rate is given, since the barrier or the vibrations that were calculated don't support one.", "HSE06-D3(BJ)'s exact exchange is on VASP's coarser grid (PRECFOCK = Fast). "], "states": {"about": "All of these are r²SCAN+rVV10's, unless a key names another method. An atom's number is its place in the cell, and a bonded neighbour is any atom within about 1.3 times the sum of the covalent radii, which at a saddle can be a mere contact. Energies count from the surface before the step, with any arriving gas far away. An imaginary wavenumber is from DFT's curvature along a direction that the optimiser's model gave, so its size is roughly a lower limit. Stiff vibrations are the harmonic ones above 1300 cm⁻¹, of the atoms around the reacting bonds alone. A slab's gap and edges are those of the whole thin slab at its k-points, surface states and underside included, so they aren't the material's own. Where a molecule has no bound empty level, its LUMO is a state of its box. The dipole is the whole cell's, and is positive where its positive end is on top. Bader's charges are from VASP's smooth valence density, in basins that critic2 found, and in tests lay up to 0.23 e from those of our DFT code (about 6% of Si's, and 10% of H's). ", "in_order": [{"state": "the surface before the step", "is": "a minimum", "lengths_Å": {"O117–H118": 0.96}, "stiff_vibrations_per_cm": [3841], "bonded_neighbours_Å": {"O117": "H118 0.96, Ta110 1.88", "H118": "O117 0.96"}, "bader_charges_e": {"O117": -1.23, "H118": 0.69}, "gap_eV": {"r²SCAN+rVV10": 5.74, "HSE06-D3(BJ)": 6.96}, "band_edges_from_the_vacuum_eV": {"r²SCAN+rVV10": {"highest_filled": -7.53, "lowest_empty": -1.79}, "HSE06-D3(BJ)": {"highest_filled": -8.42, "lowest_empty": -1.46}}, "dipole_e_Å": 0.16}, {"state": "the arriving gas", "is": "a molecule of SiC₆H₁₇N", "lengths_Å": {"Si121–N128": 1.72}, "stiff_vibrations_per_cm": [1367, 1401, 2144, 2209, 2221, 2992, 3025], "bonded_neighbours_Å": {"Si121": "H123 1.48, H124 1.48, H122 1.49, N128 1.72", "N128": "C126 1.47, C129 1.47, Si121 1.72"}, "bader_charges_e": {"Si121": 2.74, "N128": -1.56}, "homo_lumo_gap_eV": {"r²SCAN+rVV10": 4.94, "HSE06-D3(BJ)": 5.33}}, {"state": "the adsorbed complex", "is": "a minimum off the path, the lowest that was found with the gas whole, which may lie at another site", "energy_eV": -1.01, "lengths_Å": {"Si121–N128": 1.76, "N128–H118": 1.53, "Si121–H118": 2.46}, "stiff_vibrations_per_cm": [1361, 1391, 1977, 2207, 2247, 2255, 2999, 3077], "bonded_neighbours_Å": {"H118": "O117 1.06", "Si121": "H124 1.48, H123 1.48, H122 1.48, N128 1.76", "N128": "C126 1.50, C129 1.50, Si121 1.76"}, "bader_charges_e": {"H118": 0.66, "Si121": 2.7, "N128": -1.48, "sum over the atoms from the gas": 0.14}, "gap_eV": {"r²SCAN+rVV10": 4.85, "HSE06-D3(BJ)": 5.83}, "dipole_e_Å": 0.27}, {"state": "the path's start", "is": "a minimum", "energy_eV": -1.07, "lengths_Å": {"H118–N128": 1.09, "Si121–O117": 3.1, "O117–H118": 1.52, "Si121–N128": 1.82}, "bonded_neighbours_Å": {"O117": "Ta110 1.78", "H118": "N128 1.09", "Si121": "H124 1.47, H123 1.47, H122 1.48, N128 1.82", "N128": "H118 1.09, C126 1.52, C129 1.53, Si121 1.82"}, "bader_charges_e": {"O117": -1.11, "H118": 0.57, "Si121": 2.69, "N128": -1.46, "sum over the atoms from the gas": 0.3}, "gap_eV": {"r²SCAN+rVV10": 5.69, "HSE06-D3(BJ)": 6.68}, "dipole_e_Å": 0.59}, {"state": "the saddle", "is": "a saddle", "energy_eV": -1.02, "lengths_Å": {"H118–N128": 1.03, "Si121–O117": 2.4, "O117–H118": 1.86, "Si121–N128": 1.86}, "angles_deg": {"O117–H118–N128": 126, "Si121–N128–H118": 98, "H118–O117–Si121": 62, "N128–Si121–O117": 74}, "bonded_neighbours_Å": {"O117": "Ta110 1.78", "H118": "N128 1.03", "Si121": "H124 1.47, H123 1.47, H122 1.49, N128 1.86", "N128": "H118 1.03, C126 1.52, C129 1.53, Si121 1.86"}, "bader_charges_e": {"O117": -1.12, "H118": 0.52, "Si121": 2.7, "N128": -1.39}, "gap_eV": {"r²SCAN+rVV10": 5.67, "HSE06-D3(BJ)": 6.7}, "dipole_e_Å": 0.34}, {"state": "intermediate 1", "is": "a minimum", "energy_eV": -1.11, "lengths_Å": {"H118–N128": 1.02, "Si121–O117": 1.87, "O117–H118": 2.09, "Si121–N128": 1.96}, "bonded_neighbours_Å": {"O117": "Ta110 1.80, Si121 1.87", "H118": "N128 1.02", "Si121": "H123 1.48, H124 1.49, H122 1.52, O117 1.87, N128 1.96", "N128": "H118 1.02, C129 1.52, C126 1.52, Si121 1.96"}, "bader_charges_e": {"O117": -1.25, "H118": 0.47, "Si121": 2.78, "N128": -1.29}, "gap_eV": {"r²SCAN+rVV10": 4.63, "HSE06-D3(BJ)": 5.56}, "dipole_e_Å": -0.17}, {"state": "the path's end", "is": "a minimum", "energy_eV": -1.45, "lengths_Å": {"H118–N128": 1.02, "Si121–O117": 1.65, "O117–H118": 2.41, "Si121–N128": 3.15}, "bonded_neighbours_Å": {"O117": "Si121 1.65, Ta110 1.86", "H118": "N128 1.02", "Si121": "H122 1.47, H123 1.48, H124 1.49, O117 1.65", "N128": "H118 1.02, C126 1.47, C129 1.47"}, "bader_charges_e": {"O117": -1.38, "H118": 0.41, "Si121": 2.76, "N128": -1.14}, "gap_eV": {"r²SCAN+rVV10": 3.43, "HSE06-D3(BJ)": 4.45}, "dipole_e_Å": 0.0}, {"state": "the surface after the step", "is": "a minimum", "lengths_Å": {"Si121–O117": 1.65}, "stiff_vibrations_per_cm": [2217, 2220, 2242], "bonded_neighbours_Å": {"O117": "Si121 1.65, Ta110 1.88", "Si121": "H124 1.48, H123 1.48, H122 1.48, O117 1.65"}, "bader_charges_e": {"O117": -1.38, "Si121": 2.76}, "gap_eV": {"r²SCAN+rVV10": 5.74, "HSE06-D3(BJ)": 6.95}, "band_edges_from_the_vacuum_eV": {"r²SCAN+rVV10": {"highest_filled": -7.65, "lowest_empty": -1.91}, "HSE06-D3(BJ)": {"highest_filled": -8.52, "lowest_empty": -1.57}}, "dipole_e_Å": 0.08}, {"state": "the leaving gas", "is": "a molecule of C₆H₁₅N", "lengths_Å": {"H118–N128": 1.02}, "stiff_vibrations_per_cm": [1303, 1332, 1338, 1484, 2897, 3007, 3443], "bonded_neighbours_Å": {"H118": "N128 1.02", "N128": "H118 1.02, C129 1.46, C126 1.47"}, "bader_charges_e": {"H118": 0.37, "N128": -1.12}, "homo_lumo_gap_eV": {"r²SCAN+rVV10": 5.0, "HSE06-D3(BJ)": 5.44}}]}, "structures": {"about": "Positions in Å of the reacting groups and the atoms that hold them, with the vacuum along +z. The slab is periodic in its plane, so two bonded atoms may be printed a cell apart. The minima and saddles are r²SCAN+rVV10's.", "the path's start": "Ta110 2.41 11.20 15.60; O117 1.15 10.91 16.82; H118 -0.13 10.11 16.64; Si121 -1.03 9.68 18.64; H122 -2.12 8.86 19.20; H123 -1.24 11.10 18.94; H124 0.27 9.20 19.12; C125 -2.00 7.25 16.43; C126 -0.81 8.17 16.22; C127 0.48 7.55 16.73; N128 -1.04 9.55 16.82; C129 -2.18 10.29 16.11; C130 -3.48 10.29 16.89; C131 -1.73 11.70 15.77; H132 -2.17 7.06 17.50; H133 -2.91 7.65 16.00; H134 -1.78 6.30 15.95; H135 -0.70 8.38 15.15; H136 0.38 7.21 17.76; H137 1.33 8.24 16.65; H138 0.70 6.68 16.11; H139 -2.32 9.74 15.19; H140 -3.43 10.92 17.78; H141 -3.79 9.28 17.19; H142 -4.27 10.70 16.25; H143 -0.86 11.70 15.12; H144 -2.55 12.22 15.26; H145 -1.48 12.28 16.67", "the saddle": "Ta110 2.48 11.26 15.61; O117 1.23 11.00 16.84; H118 -0.12 10.00 16.05; Si121 -0.31 9.84 18.29; H122 -1.30 9.02 19.04; H123 -0.57 11.24 18.65; H124 1.00 9.27 18.60; C125 -2.02 7.25 16.57; C126 -0.86 8.08 16.05; C127 0.48 7.45 16.36; N128 -0.89 9.52 16.54; C129 -2.16 10.27 16.13; C130 -3.23 10.29 17.20; C131 -1.78 11.67 15.69; H132 -2.00 7.19 17.66; H133 -2.99 7.64 16.25; H134 -1.90 6.24 16.17; H135 -0.96 8.18 14.96; H136 0.57 7.22 17.43; H137 1.32 8.09 16.06; H138 0.56 6.51 15.81; H139 -2.53 9.71 15.26; H140 -2.95 10.93 18.04; H141 -3.47 9.30 17.59; H142 -4.14 10.70 16.76; H143 -1.03 11.66 14.89; H144 -2.67 12.18 15.30; H145 -1.38 12.26 16.52", "the path's end": "Ta110 2.70 11.27 15.53; O117 1.41 10.97 16.84; H118 -0.70 10.43 15.82; Si121 0.84 10.97 18.39; H122 0.51 9.61 18.84; H123 -0.32 11.88 18.50; H124 1.95 11.51 19.22; C125 -2.21 7.60 16.75; C126 -1.33 8.52 15.90; C127 0.11 8.04 15.90; N128 -1.36 9.91 16.39; C129 -2.66 10.59 16.34; C130 -3.34 10.60 17.71; C131 -2.46 12.01 15.85; H132 -1.89 7.62 17.79; H133 -3.26 7.89 16.71; H134 -2.12 6.58 16.38; H135 -1.72 8.49 14.86; H136 0.53 8.10 16.90; H137 0.73 8.64 15.23; H138 0.17 7.00 15.56; H139 -3.32 10.07 15.63; H140 -2.73 11.16 18.43; H141 -3.48 9.59 18.10; H142 -4.32 11.07 17.64; H143 -2.00 12.02 14.85; H144 -3.40 12.56 15.78; H145 -1.79 12.56 16.53"}, "notes_on_the_results": {"doubts": ["At the path's start O117–H118 parted already. No saddle was located for that, and one may lie higher.", "One of the potential's lowest adsorbed complexes reacted as DFT relaxed it, by this step or another, so there may be a way with no barrier, or a deeper well before the saddle."]}, "run_times": ["search for the lowest product with the learned potential PET-MAD and D3(BJ), 6 runs (118 to 145 atoms): 311 to 894 s each on 16 vCPUs (AMD EPYC, Intel Xeon).", "first guesses at the step's saddles with the learned potential PET-MAD and D3(BJ), 6 runs (118 to 145 atoms): 310 to 656 s each on 16 vCPUs (AMD EPYC, Intel Xeon).", "relaxations with a learned potential, and not DFT, 7 runs (116 to 145 atoms): 25 to 79 s each on one shared H100.", "checks of the proposed structures with the learned potential PET-MAD and D3(BJ), 7 runs (118 to 145 atoms): 32 to 277 s each on 8 vCPUs (AMD EPYC, Intel Xeon).", "search for the step's paths with the learned potential PET-MAD and D3(BJ) (145 atoms): 4,917 s on 16 vCPUs (Intel Xeon).", "searches for saddles and their ends with a learned potential, and not DFT, 3 runs (145 atoms): 33 to 383 s each on one shared H100.", "single points of a molecule or a capped cluster in HSE06-D3(BJ), ωB97M-V, r²SCAN+rVV10, in a triple-zeta basis, in PySCF, 4 runs (17 to 25 atoms): 141 to 272 s each on 8 vCPUs (AMD EPYC, Intel Xeon).", "single points of a molecule or a capped cluster in HSE06-D3(BJ), ωB97M-V, r²SCAN+rVV10, in a triple-zeta basis, in PySCF, 5 runs (42 atoms): 565 to 738 s each on 16 vCPUs (AMD EPYC, Intel Xeon)."]}